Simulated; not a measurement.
{"formula": "YAcCr2O8", "space_group": "F222", "property": "band gap", "method": {"name": "HSE06, without phonons or spin–orbit coupling, but for the values that name the coupling", "program": "dft", "known_error": "In our tests on 44 magnetic insulators of 3d metals, HSE06 missed the measured gap, mostly an edge of absorption, by 0.7 eV on average, and was usually too wide."}, "notes": ["The least direct gap is taken within one spin.", "HSE06's band edges were sought on its k-mesh, at points where the ground state's bands lie at or near their edges, and where its own levels pointed to a narrower gap. So a place that symmetry doesn't fix is usually taken from those bands, and is only rough.", "HSE06 can hold up moments and open a false gap in a compound that is really a metal, as many with one d electron or a mixed valence are.", "That is with the moments along c, and is only an estimate, since a magnet's band edges may be other states in the two methods.", "Coordinates of k are in the reciprocal axes of the conventional cell.", "The remaining notes are on the crystal's structure and ground state.", "r²SCAN+U can choose the wrong magnetic order, or give one to a crystal that really has none.", "With a U, an order of the d orbitals can distort a crystal far more than it really does."], "values": {"band_gap_eV": 2.12, "gap_type": "indirect", "valence_top_at": "zone-boundary point k = (0.5, 0.5, 0.5)", "conduction_bottom_at": "Γ", "least_direct_gap_eV": 2.24, "least_direct_gap_at": "near k = (0.4, 0, 0)", "band_gap_with_spin_orbit_eV": 2.12, "sizes_of_the_largest_moments_within_atomic_spheres_μB": {"Cr": 0.79}}, "structure": {"cell": {"a": 6.438, "b": 10.423, "c": 10.454}, "sites": [["Y", "4a", 0, 0, 0], ["Cr", "4b", 0, 0, 0.5], ["Cr", "4c", 0.25, 0.25, 0.25], ["Ac", "4d", 0.25, 0.25, 0.75], ["O", "16k", 0.092, 0.1552, 0.159], ["O", "16k", 0.1763, 0.0852, 0.585]], "relaxed_in": "r²SCAN+U (U = 1 eV on Cr)", "starting_structure": "a calculated one from the Alexandria database"}, "ground_state": {"method": "r²SCAN+U", "program": "dft", "energy_above_hull_meV_per_atom": 59, "band_gap_eV": 0.44, "band_gap_with_spin_orbit_eV": 0.44, "magnetic_order": "ferromagnetic"}, "notes_on_the_results": {"notes": ["Both edges belong to the majority spin.", "Spin–orbit coupling doesn't change the gap in r²SCAN+U on this structure, and so is taken not to change HSE06's.", "The remaining notes are on the crystal's structure and ground state.", "The crystal's structure is within 0.1 Å of space group I-4m2.", "The crystal's relaxation began in space group I-4m2 with 12 atoms in the primitive cell, and didn't keep that symmetry."]}, "run_times": {"this_property": ["HSE06 single point with band energies (12 atoms, 45 k-points, bands at 6 k-points, spin-polarised): 88 s on 16 vCPUs (Intel Xeon)."]}}